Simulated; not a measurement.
{"formula": "Hf", "space_group": "P6_3/mmc", "property": "the elastic constants, and the bulk, shear and Young's moduli", "method": {"name": "small strains, starting from the crystal as relaxed in vdW-DF3-opt2", "program": "VASP 6.6.1", "run_in": "vdW-DF3-opt2", "as_run": ["VASP strained the relaxed crystal, in vdW-DF3-opt2."], "in_general": "The cell is strained slightly along each independent direction, its atoms are relaxed, and the elastic constants are read from the stresses, in the ground state's own method and magnetic order. The moduli are Hill's means for a dense polycrystal at 0 K. They say how a perfect crystal gives at first, and nothing of when it yields or breaks. Our DFT code, VASP or ABINIT gives the forces and stresses, and our own scripts fit the constants to them. Outside our DFT code they also relax the atoms, and they correct VASP's stress for its cutoff."}, "notes": ["VASP strained the relaxed crystal, in vdW-DF3-opt2."], "values": {"bulk_modulus_in_GPa": 114, "shear_modulus_in_GPa": 55, "Young's_modulus_in_GPa": 142}, "structure": {"cell": {"a": 3.168, "c": 5.015}, "sites": [["Hf", "2c", "1/3", "2/3", 0.25]], "relaxed_in": "vdW-DF3-opt2", "starting_structure": "a measured one from the Crystallography Open Database"}, "notes_on_the_results": {"notes": ["Elastic constants in GPa (atoms relaxed under strains of about 2%, x along a and y in the plane of a and b): C₁₁ = 188, C₁₂ = 74.8, C₁₃ = 74.6, C₃₃ = 203, C₄₄ = 50.3.", "A polycrystal, by Hill's mean: bulk modulus 114 GPa, shear modulus 54.9 GPa, Young's modulus 142 GPa, Poisson's ratio 0.29."]}, "run_times": {"this_calculation": ["The learned potential PET-OMat, finite-difference Hessian to precondition DFT's relaxation, 4 runs (2 atoms): 1 to 10 s each on 4 vCPUs (AMD EPYC), summing to 22 s.", "VASP, vdW-DF3-opt2 relaxation in a fixed cell for the elastic constants, 4 runs (2 atoms, 10,816 k-points): from 49 s (1 step) to 9.8 min (3 steps) on 16 vCPUs (Intel Xeon), summing to 21 min.", "Together these used 5.6 vCPU-hours."]}}